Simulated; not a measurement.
{"formula": "IrAsO4", "space_group": "I4_1md", "property": "electric field gradients and quadrupole couplings", "method": {"name": "r²SCAN", "program": "dft", "known_error": "These runs use's own PAW data, which differ from the ground state's."}, "notes": ["The gradients are for atoms at rest. Vzz is the tensor's principal value of largest size. A coupling is the size of eQVzz/h, for the isotope's tabulated quadrupole moment Q (Stone, IAEA, INDC(NDS)-0833, 2021). A site's number counts its element's sites in the structure's order.", "Spin–orbit coupling is left out, which can move the gradients at and beside Ir. In our tests it moved some heavy elements' by next to nothing, and Bi's in Bi₂Se₃ by over half."], "caution": "Some of these results are doubtful; see the notes after them.", "structure": {"cell": {"a": 6.388, "c": 6.035}, "sites": [["Ir", "4a", 0, 0, 0], ["As", "4a", 0, 0, 0.4902], ["O", "8b", 0, 0.1872, 0.2608], ["O", "8b", 0, 0.1906, 0.7271]], "relaxed_in": "r²SCAN", "starting_structure": "a calculated one from the Alexandria database"}, "values": {"sites": {"Ir": {"Vzz_1e21_V_per_m2": -12.4, "asymmetry": 0.51, "Vzz_axis": "at right angles to c (towards a neighbouring O)", "isotope": "191Ir", "quadrupole_coupling_size_MHz": 244, "highest_NQR_line_MHz": 127}, "As": {"Vzz_1e21_V_per_m2": 8.32, "asymmetry": 0.54, "isotope": "75As", "quadrupole_coupling_size_MHz": 62.5, "highest_NQR_line_MHz": 32.8}, "O1": {"Vzz_1e21_V_per_m2": -16.9, "asymmetry": 0.37, "isotope": "17O", "quadrupole_coupling_size_MHz": 10.5, "highest_NQR_line_MHz": 3.06}, "O2": {"Vzz_1e21_V_per_m2": -15.9, "asymmetry": 0.6, "isotope": "17O", "quadrupole_coupling_size_MHz": 9.85, "highest_NQR_line_MHz": 2.79}}}, "ground_state": {"method": "r²SCAN", "program": "dft", "energy_above_hull_meV_per_atom": 100, "magnetic_order": "none"}, "notes_on_the_results": {"notes": ["By Löwdin's projections in the DFT code, Ir's d orbitals hold 7.22 electrons, and dxy + dx²−y² − (dxz + dyz)/2 − dz² is −0.07, with z along the axis of Vzz. These counts move charge from anions to cations, so they compare only between sites with like neighbours, and to about 0.03 electron. A positive imbalance makes Vzz more positive, but uneven p orbitals, which aren't counted, often outweigh it.", "The gradient at Ir is less sure than the known error says.", "At As, O1 and O2, a coarser mesh of k-points may change the gradient by up to a quarter, or by 0.04 × 10²¹ V/m² where it is small."]}, "run_times": {"this_property": ["r²SCAN single point with electric field gradients (12 atoms, 1,536 k-points): 71 s on 4 vCPUs (Intel Xeon).", "r²SCAN single point with electric field gradients on a coarser k-mesh as a check (12 atoms, 9×9×9 k-mesh): 21 s on 4 vCPUs (Intel Xeon).", "r²SCAN single point (12 atoms, 9×9×9 k-mesh): 26 s on 4 vCPUs (AMD EPYC).", "Together these used 7.9 vCPU-minutes."]}}